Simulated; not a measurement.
{"step": "Al(N(CH3)2)(Me-amd)* → Al(N(CH3)2)* + Me-amd*", "abbreviations": {"Me-amd": "N,N'-dimethylacetamidinate, C4H9N2"}, "face": "Ni₂Al₃(10-11)", "about": "Part of a network of reactions for the thermal atomic layer deposition of Ni2Al3 on itself. The slab was cut from the crystal at rev-vdW-DF2's lattice (a = 4.023, c = 4.895 Å), and is 8.5 Å thick, with its lowest 56% of atoms held and Al outermost. In rev-vdW-DF2 it had the lowest surface energy of 27 endings of 9 low-index faces that aren't polar, each in its smallest cell, at chemical potentials midway between those of the film's equilibria with its two neighbouring solids. In rev-vdW-DF2's tests of this slab with Cl, CO and an adatom, a finer k-mesh than the energies' moved an energy of adsorption by up to 0.01 eV (0.9%), a wider cell (where the site was the same) by 0.01 eV (0.9%), and more held layers by 0.04 eV (2.9%), where the percentages are of those energies' mean size.", "method": "Plane-wave PAW DFT in our DFT code. rev-vdW-DF2 made the structures and vibrations, from starts that learned potentials proposed, and r²SCAN+rVV10, optB88-vdW and RPBE are single points on those structures. optB88-vdW is close kin to rev-vdW-DF2, so their agreement shows little, and RPBE has no dispersion, so it binds large fragments too weakly. A star marks what is adsorbed. Each fragment is alone in its cell on a clean face, where a film that grows is crowded and rough. Energies are electronic, with no zero-point energy unless they say so. The slab is Al96Ni48, with its lowest 80 atoms held, in a cell of 1.93 nm² by 27.5 Å, with a dipole correction. Its k-mesh is 2×2 shifted for structures and 3×3 for energies, which are extrapolated from a Gaussian smearing of 0.2 eV. Each energy had a search for lower electronic states. rev-vdW-DF2's also tested for a magnet, and the other methods have spin only where it found one. Wavenumbers are with the slab held still, so by the reduced mass the stretch of a bond to one of its atoms is too low, by up to about half where that atom is much the lighter. Reactants and products are each at their lowest found, and apart, from runs that aren't among those timed here. Atoms count as bonded within 1.22 times the sum of their covalent radii plus 0.1 Å, and hollows of different stacking aren't told apart.", "search": "The learned potential PET-MAD began 32 scans, and refined the lowest, which it also tried at 24 other places. Another learned potential climbed from 32 copies of the lowest tops. DFT tried 2 of the lowest paths, and a lower one may exist. Moves between sites and conformers are taken to be faster than the step. One calculator jumped between all these structures, which is the likely cause of any warning on its trajectory's energy.", "known_errors": ["Against 15 barriers of small molecules on Ru, Rh, Ir and NiAl, derived from measurements (three are those of functionals that match molecular beams, one of them RPBE), the mean absolute error was 0.41 eV (46% of the mean size) in rev-vdW-DF2, 0.50 (55%) in r²SCAN+rVV10, 0.35 (39%) in optB88-vdW and 0.16 (18%) in RPBE. On average rev-vdW-DF2 put the 7 from the gas 0.56 eV (77%) too low, the 5 splittings on the surface 0.29 eV (31%) too low and the 3 recombinations 0.28 eV (22%) too high. In rev-vdW-DF2, 29 differences between them of over 0.2 eV (0.87 on average) were 58% off, and 86% had the right sign. So rev-vdW-DF2 missed our pass mark (0.2 eV and 25%, with differences under 50% off and 85% right in sign). RPBE met it. Trends between faces are barely tested. No measured case had a halogen, a precursor or a large ligand, or was on Mo or a silicide.", "In all 26 whole reactions that were checked against tabulated enthalpies (of metal halides, carbonyls and RuO₄), all four methods put the way from the gaseous precursor to the film too far uphill, by a mean 1.6 to 1.9 eV a molecule (47% to 57% of the mean size). Their spread doesn't show this error, and how it's shared among the steps is unknown.", "A random 162 steps were searched again on PET-MAD alone, about three times as hard and from another seed. In rev-vdW-DF2 its top was over 0.1 eV lower (about 14% of a typical barrier) in 24, and that much higher in 11. Only 10 of the lower ones were converged saddles that lead to the products, and those were at most 0.5 eV lower.", "As a test of the program alone, VASP made r²SCAN+rVV10 single points on the same structures for 1099 steps of smaller fragments without spin. Its barriers differed from our DFT code's by a mean 0.004 eV (0.6% of their mean size), and by at most 0.03."], "outcome": "The top is a saddle that was converged on DFT's forces, with a negative curvature along its mode. DFT relaxations from its two sides gave the structures before and after it. Those could stop at 0.05 eV/Å, so either may be a shelf and no true minimum.", "top_above_the_reactants_eV": {"rev-vdW-DF2": 0.74, "r²SCAN+rVV10": 0.83, "optB88-vdW": 0.79, "RPBE": 0.53, "range": "0.30 eV, 42% of their mean size (0.09 eV without RPBE)"}, "reaction_energy_eV": {"rev-vdW-DF2": -0.21, "r²SCAN+rVV10": -0.27, "optB88-vdW": -0.12, "RPBE": -0.36, "range": "0.24 eV, 100% of their mean size (0.15 eV without RPBE)", "signs": "agree"}, "rates": {"about": "By transition-state theory, at kT/h over the highest in free energy of the top and the two sides, with no tunnelling, diffusion or count of equivalent paths. Where two fragments meet, a constant is per site, and is to be multiplied by both coverages. The adsorbate's atoms vibrate harmonically on a rigid slab, with imaginary modes and those under 50 cm⁻¹ raised to that, which understates the entropy of what is loosely bound.", "°C": [200, 300, 400], "forward": {"rev-vdW-DF2_zero_point_change_to_the_top_eV": 0.02, "rev-vdW-DF2_prefactor_over_the_top_at_300_°C_per_s": "4.1e+13", "log10_rate_constant_per_s": {"rev-vdW-DF2": [5.5, 7.0, 8.0], "r²SCAN+rVV10": [4.6, 6.2, 7.3], "optB88-vdW": [4.9, 6.5, 7.6], "RPBE": [7.7, 8.8, 9.5], "range": [3.1, 2.6, 2.2], "range_without_RPBE": [0.9, 0.8, 0.7]}}, "backward": {"rev-vdW-DF2_zero_point_change_to_the_top_eV": -0.03, "rev-vdW-DF2_prefactor_over_the_top_at_300_°C_per_s": "1.7e+13", "log10_rate_constant_per_s": {"rev-vdW-DF2": [3.4, 5.1, 6.4], "r²SCAN+rVV10": [1.8, 3.9, 5.3], "optB88-vdW": [3.8, 5.5, 6.7], "RPBE": [4.1, 5.7, 6.9], "range": [2.3, 1.8, 1.6], "range_without_RPBE": [2.0, 1.6, 1.4]}}}, "in_rev-vdW-DF2": {"apart": {"Al(N(CH3)2)(Me-amd)*": "Al to 3 Al; N to 1 Al (×2); C to 1 Al", "Al(N(CH3)2)*": "Al to 4 Al; N to 1 Al", "Me-amd*": "N to 1 Al (×2)"}, "along_the_path": {"before": {"eV_against_the_top_on_the_structures_mesh": 0.0, "parting_Al1–N21_Å": 2.21, "bonded": "Al to 2 Al; N to 1 Al (×2)"}, "top": {"eV_against_the_top_on_the_structures_mesh": 0.0, "parting_Al1–N21_Å": 2.36, "bonded": "Al to 2 Al; N to 1 Al (×2)"}, "after": {"eV_against_the_top_on_the_structures_mesh": -0.66, "parting_Al1–N21_Å": 4.14, "bonded": "Al to 4 Al; N to 1 Al (×2)"}}, "at_the_top": {"bonds_to_the_slab_Å": {"Al1–Al(s)": [2.52, 2.61], "N15–Al(s)": [2.0], "N21–Al(s)": [2.03]}, "own_bonds_Å": {"Al1–N6": 1.81, "C2–N6": 1.45, "N6–C7": 1.45, "C11–N15": 1.47, "N15–C16": 1.32, "C16–C17": 1.5, "Al1–N21": 2.36, "C16–N21": 1.37, "N21–C22": 1.48}, "bader_charge_e": "not given, as its basins were doubtful", "work_function_eV": {"clean": 3.88, "with_it": 3.36}, "largest_move_of_a_slab_atom_Å": 0.37, "wavenumbers_cm-1": "36i 35 51 66 78 88 104 120 133 139 151 173 191 221 228 245 248 260 275 293 329 358 372 433 518 542 600 618 805 946 966 995 1018 1055 1077 1078 1089 1105 1121 1124 1136 1160 1250 1320 1348 1379 1393 1396 1411 1417 1418 1423 1427 1434 1435 1449 1452 1463 1469 1512 2825 2832 2857 2866 2900 2914 2942 2964 2971 2972 2983 2995 3007 3028 3066", "structure_Å": "Al1 0.00 0.00 2.15; C2 0.57 0.94 4.82; H3 0.07 1.85 5.21; H4 0.88 0.34 5.70; H5 1.48 1.27 4.30; N6 -0.29 0.20 3.93; C7 -1.54 -0.19 4.56; H8 -2.19 -0.71 3.84; H9 -1.38 -0.88 5.42; H10 -2.10 0.68 4.95; C11 -1.69 -3.92 2.85; H12 -1.85 -3.51 3.86; H13 -2.64 -3.86 2.31; H14 -1.42 -4.99 2.93; N15 -0.68 -3.14 2.12; C16 0.45 -2.84 2.74; C17 0.76 -3.40 4.11; H18 1.83 -3.59 4.21; H19 0.47 -2.66 4.88; H20 0.22 -4.33 4.30; N21 1.32 -1.96 2.15; C22 2.50 -1.58 2.95; H23 2.21 -1.27 3.97; H24 2.98 -0.72 2.46; H25 3.24 -2.40 3.01; Al(s) -1.59 -0.05 0.08; Al(s) 1.21 0.77 0.09; Al(s) -1.04 -2.69 0.20; Al(s) 1.77 -2.13 0.18"}}, "notes": ["Whatever has over nine atoms other than H is in a wider cell than the rest. Each energy is taken against its own cell's clean slab."], "run_times": ["a search for a fragment's poses with the learned potential PET-MAD (169 atoms): 1,647 s on 16 vCPUs (AMD EPYC).", "a search for a step's saddles with the learned potential PET-MAD (169 atoms): 985 s on 16 vCPUs (Intel Xeon).", "rev-vdW-DF2 search for a saddle and its ends in our DFT code, with the learned potential PET-MAD choosing the steps (169 atoms): 5,888 s on 16 vCPUs (Intel Xeon).", "rev-vdW-DF2 relaxation of a slab in our DFT code (144 atoms): 128 s on 16 vCPUs (Intel Xeon).", "rev-vdW-DF2 single point on a slab in our DFT code, with a search for lower electronic states, 2 runs (144 atoms): 99 to 707 s each on 16 vCPUs (AMD EPYC, Intel Xeon).", "r²SCAN+rVV10 single point on a slab in our DFT code, with a search for lower electronic states, 2 runs (144 to 169 atoms): 282 to 380 s each on 16 vCPUs (AMD EPYC, Intel Xeon).", "optB88-vdW single point on a slab in our DFT code, with a search for lower electronic states, 2 runs (144 to 169 atoms): 102 to 198 s each on 16 vCPUs (AMD EPYC, Intel Xeon).", "RPBE single point on a slab in our DFT code, with a search for lower electronic states, 2 runs (144 to 169 atoms): 76 to 93 s each on 16 vCPUs (AMD EPYC).", "searches for saddles and their ends with a learned potential, and not DFT (169 atoms): 30 s on one shared H100.", "a run of our DFT code that needed more memory (169 atoms): 647 s on 16 vCPUs (Intel Xeon).", "rev-vdW-DF2 single point on a slab in our DFT code, with a search for lower electronic states (169 atoms): 328 s on 32 vCPUs (AMD EPYC).", "rev-vdW-DF2 force constants of an adsorbate by finite differences in our DFT code, 5 runs (169 atoms): 1,532 to 2,853 s each on 16 vCPUs (Intel Xeon)."]}